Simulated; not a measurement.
{"formula": "Ca6Sb2AsP", "space_group": "P2_1/c", "property": "relaxed structure and formation energy", "method": {"name": "r²SCAN+rVV10", "program": "dft", "known_error": "On compounds with a large volume per atom in our tests, it missed measured formation enthalpies by 0.06 eV per atom and volumes by 1.7% on average. Its competing phases and elements may have used one too. Put on one zero, their energies agreed within 0.13 meV per atom in nine of ten, but about one magnetic run in fifty ended in another state."}, "notes": ["A learned potential took the relaxation's first steps, and DFT finished it. No distortion of lower symmetry was looked for, except any that an order of spins or orbitals brings, so the crystal may be unstable against one.", "The values with spin–orbit coupling rest on a further run, with no atom moved. All the others leave it out.", "The hull is built from a list of measured and predicted phases of these elements, in the same method. Most of those were relaxed by a learned potential and then loosely by DFT, which in a few left the potential's cell as it was.", "A label such as Ca1 counts that element's sites, in the structure's order.", "Our list of phases has no other structure of this formula, so none was compared.", "The gap in r²SCAN+rVV10 is typically 20 to 30% too narrow, by our tests."], "structure": {"cell": {"a": 7.446, "b": 7.862, "c": 12.933, "beta": 125.13}, "sites": [["Ca", "4e", 0.1357, 0.1926, 0.4413], ["Ca", "4e", 0.251, 0.6976, 0.4402], ["Ca", "4e", 0.3712, 0.0525, 0.2526], ["Sb", "4e", 0.2296, 0.0696, 0.7498], ["As", "2a", 0, 0, 0], ["P", "2d", 0.5, 0, 0.5]], "relaxed_in": "r²SCAN+rVV10", "before_relaxation": {"source": "a calculated one from the Alexandria database", "space_group": "P2_1/c", "cell": {"a": 7.494, "b": 7.903, "c": 13.023, "beta": 125.06}, "sites": [["Ca", "4e", 0.1369, 0.1924, 0.4418], ["Ca", "4e", 0.2513, 0.6982, 0.4403], ["Ca", "4e", 0.3704, 0.0509, 0.253], ["Sb", "4e", 0.2288, 0.0701, 0.7495], ["As", "2a", 0, 0, 0], ["P", "2d", 0.5, 0, 0.5]]}}, "values": {"formation_energy_eV_per_atom": -1.282, "energy_above_hull_meV_per_atom": 13, "cohesive_energy_eV_per_atom": 3.83, "band_gap_eV": 1.44, "gap_is_direct": true, "least_direct_gap_eV": 1.44, "density_g_per_cm3": 3.16, "volume_Å3_per_atom": 30.96, "magnetic_order": "none", "formation_energy_with_spin_orbit_eV_per_atom": -1.282, "band_gap_with_spin_orbit_eV": 1.37, "least_direct_gap_with_spin_orbit_eV": 1.37, "dimensions_of_bonding": 3, "is_polar": false, "nearest_neighbours_Å": {"Ca–P": 2.79, "Ca–As": 2.84, "Ca–Sb": 3.14}, "neighbours": {"Ca1": "1 P at 2.80 Å, 1 As at 2.88 Å and 3 Sb (1 at 3.17, 1 at 3.48 and 1 at 3.76 Å)", "Ca2": "1 P at 2.84 Å, 1 As at 2.86 Å and 3 Sb (1 at 3.17, 1 at 3.47 and 1 at 3.77 Å)", "Ca3": "1 P at 2.79 Å, 1 As at 2.84 Å and 2 Sb at 3.14 and 3.15 Å [CaPAsSb₂, with angles of 91 to 140°]", "Sb": "8 Ca at 3.14 to 3.77 Å", "As": "6 Ca (2 at 2.84, 2 at 2.86 and 2 at 2.88 Å) [AsCa₆ octahedron, angles 86 to 94°]", "P": "6 Ca (2 at 2.79, 2 at 2.80 and 2 at 2.84 Å) [PCa₆ octahedron, angles 86 to 94°]"}, "shortest_distances_of_other_pairs_Å": {"Ca–Ca": 3.83}, "lowest_mixture_of_other_formulas": [{"formula": "Ca3SbP", "space_group": "Pnma", "share_of_atoms": 0.5, "formation_energy_eV_per_atom": -1.287, "structure_is_from": "Alexandria"}, {"formula": "Ca3As2", "space_group": "Pnma", "share_of_atoms": 0.231, "formation_energy_eV_per_atom": -1.382, "structure_is_from": "our own calculations"}, {"formula": "Ca16Sb11", "space_group": "P-42_1m", "share_of_atoms": 0.208, "formation_energy_eV_per_atom": -1.224, "structure_is_from": "Alexandria"}, {"formula": "Ca5Sb2As", "space_group": "Pnma", "share_of_atoms": 0.061, "formation_energy_eV_per_atom": -1.268, "structure_is_by_analogy": true}], "energy_above_that_mixture_meV_per_atom": 13}, "notes_on_the_results": {"notes": ["The formation energy is relative to fcc Ca, rhombohedral Sb, grey As and black P (measured enthalpies usually start from red P or else from white P, which lies higher).", "No moments survive from a start with parallel spins.", "The band gap is direct, at Γ."]}, "run_times": {"relaxation_and_ground_state": ["The learned potential PET-MAD, first guess at the structure, which DFT may not use (20 atoms): 22 s on 4 vCPUs (AMD EPYC).", "r²SCAN+rVV10 single point, 2 runs (20 atoms): 16 s (18 k-points, spin-polarised) and 20 s (72 k-points) on 16 vCPUs (AMD EPYC).", "r²SCAN+rVV10 single point (20 atoms, 12 k-points): 14 s on 4 vCPUs (AMD EPYC).", "r²SCAN+rVV10 relaxation (20 atoms, 18 k-points, 5 steps): 16 s on 16 vCPUs (AMD EPYC).", "r²SCAN+rVV10 single point with band energies, 2 runs (20 atoms, 18 k-points): 10 s (bands at 5 k-points) and 19 s (bands at 53 k-points) on 16 vCPUs (AMD EPYC).", "r²SCAN+rVV10+SOC single point with band energies (20 atoms, 12 k-points, bands at 12 k-points): 27 s on 16 vCPUs (AMD EPYC).", "Together these used 31 vCPU-minutes."]}}